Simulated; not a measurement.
{"formula": "Ag6SeS2", "space_group": "C2/m", "property": "elastic stiffness", "method": {"name": "r²SCAN, from the stresses under strains of about 1% with the atoms relaxed, at 0 K", "program": "dft", "known_error": "In our tests of r²SCAN on semiconductors and insulators without moments, the bulk modulus was typically 6% from the measured one (167 crystals), and the shear modulus 4%, mostly too high (57). The strained cells have tetrahedra with Blöchl's correction."}, "notes": ["The constants are the independent ones, in Voigt's notation, with x along a and y in the plane of a and b.", "The remaining notes are on the crystal's structure and ground state.", "r²SCAN puts Cu's and Ag's filled d levels too high, so such a compound's gap is typically 0.6 to 1.1 eV too narrow, and can close."], "caution": "Some of these results are doubtful; see the notes after them.", "values": {"bulk_modulus_GPa": null, "shear_modulus_GPa": null, "young_modulus_GPa": null, "poisson_ratio": null, "elastically_stable": false, "elastic_constants_GPa": {"C11": 61.9, "C12": 35.7, "C13": 34.1, "C22": 54.1, "C23": 16.7, "C33": 47.7, "C44": 6.6, "C55": 12.5, "C66": 0.1, "C15": 9.4, "C25": 8.2, "C35": 13.6, "C46": 3.8}, "density_g_per_cm3": 6.22}, "structure": {"cell": {"a": 13.289, "b": 4.308, "c": 8.274, "beta": 116.99}, "sites": [["Ag", "4i", 0.0519, 0, 0.3371], ["Ag", "4i", 0.2924, 0, 0.4231], ["Ag", "4i", 0.3646, 0, 0.8428], ["Se", "2a", 0, 0, 0], ["S", "4i", 0.1536, 0, 0.6705]], "relaxed_in": "r²SCAN", "starting_structure": "a calculated one from the Alexandria database"}, "ground_state": {"method": "r²SCAN", "program": "dft", "energy_above_hull_meV_per_atom": 82, "magnetic_order": "none"}, "notes_on_the_results": {"notes": ["The crystal is mechanically unstable, and has no moduli: a strain in the proportions ε₄ = −0.5, ε₆ = 1 lowers its energy. That strain's stiffness is so near zero that a small error could reverse this."]}, "run_times": {"this_property": ["r²SCAN relaxation in a fixed cell for the elastic constants, 9 runs (9 atoms, 14×14×14 k-mesh): from 45 s (1 step) to 2.3 min (5 steps) on 16 vCPUs (AMD EPYC), summing to 14 min.", "r²SCAN single point for the elastic constants (9 atoms, 14×14×14 k-mesh): 55 s on 16 vCPUs (AMD EPYC).", "Together these used 3.9 vCPU-hours."]}}